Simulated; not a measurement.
{"material": "amorphous SiO₂/largely crystalline HfO₂ with an oxide layer of 75% Sr and 25% Ba", "family": "dipole layers between amorphous silica and largely crystalline hafnia", "design": {"dopant": "Ba", "codopant": "Sr", "share": 75}, "added_cations_1e14_per_cm2": {"Ba": 1.81, "Sr": 5.44}, "method": "Learned potentials made this structure. NEP89 quenched the two films, and PET-MAD relaxed them, and then, with every mass set to 25 u, melted the middle of the stack at 5000 K, held it at 3200 K for 4.5 ps, cooled it to 1400 K in 9 ps and then to 100 K, and relaxed it. r²SCAN at 500 eV (PAW, Γ point, dipole correction) then relaxed it for up to 12 steps, towards 0.12 eV/Å. Atoms tagged 0 stayed where the potentials put them, and those tagged 2 moved as one body. The undoped stacks' and crystalline oxides' values were calculated beforehand in the DFT code, with the same PAW files. A threshold shift is the vacuum step of a blank, which is the same stack with a layer of HfO₂, less this stack's.", "check_against_measurements": "This method missed its check: for six elements, differences between mean shifts were 0.32 V off, where 0.25 was allowed and predicting no change gives 0.44. That supports a large change's direction, and not its size. The other quantities are unchecked. No measured shift was compared for Ba. Measured with Sr alone, in other stacks: the most negative of five caps of unknown dose (Kirsch et al., Applied Physics Letters, 2008), whose shifts were 0.25 to 0.6 V in size (Sivasubramani et al., VLSI Symposium 2007).", "limits": "There is no silicon channel, gate metal or fixed charge, and the layer was put at the interface by hand. The potentials have no explicit long-range electrostatics. PET-MAD's energies favour large dipoles more than r²SCAN's do, so it probably exaggerates differences between layers. The slab's free faces can set its gap. The melt's height is fixed by an assumed volume for each oxide, which the added thickness mostly repeats.", "note": "This is one small glass. Its step scatters from glass to glass by 0.6 to 1.2 V, depending on the layer, so only the mean of many is a prediction. A state's shares are as the DFT code divides it among the atoms, and another division would give other shares.", "zero_of_the_shifts": "The blank only adds HfO₂ to HfO₂, which should shift nothing, yet its vacuum step lies 0.26 ± 0.05 V from that of the stack with no layer, for an unknown cause. So the zero of these shifts is unsure by about that much, and those from the blank were mostly more negative than the measured ones.", "threshold_shift_of_all_cells_V": {"mean": -1.08, "standard_error": 0.088, "cells": 127, "mean_from_the_stack_with_no_layer": -0.823}, "r2SCAN": {"vacuum_step_hafnia_less_silica_eV": -0.073, "slab_gap_eV": 3.316, "highest_filled_state_shares": {"Si": 0.0, "O": 0.93, "Hf": 0.04, "Sr": 0.01, "Ba": 0.01}, "lowest_empty_state_shares": {"Si": 0.17, "O": 0.7, "Hf": 0.01, "Sr": 0.06, "Ba": 0.06}, "threshold_shift_V": -1.471, "largest_force_left_eV_per_angstrom": 0.418, "dopants": {"Ba": {"effective_coordination_number": 3.52, "oxygen_bond_angstrom": 2.557, "share_of_its_oxygens_on_Si": 0.29, "share_of_its_oxygens_on_Hf": 0.71}, "Sr": {"effective_coordination_number": 4.8, "oxygen_bond_angstrom": 2.486, "share_of_its_oxygens_on_Si": 0.48, "share_of_its_oxygens_on_Hf": 0.48}}, "Si_O_Si_bridges": 44, "oxygens_on_one_Si": 8, "O_O_bonds": 0}, "structure_from_the_learned_potentials": {"cell_angstrom": [10.5, 10.5, 29.0], "elements": "Si O Si Si Si O O O O Si O O Si O O O O O Si O O Si O O Si Si O Si O Si O O O O Si O O Si O Si O O O Si Si O Si Si Si O Si O O O Si O O O O O O O O Si O O O O O Si O O Hf O Hf O O O O O O Hf O O O Hf Hf O Hf O O Hf Hf Hf O O Hf O Hf O O Hf Hf Hf O Hf O O O Hf O O Hf Hf Hf O O O O O O Hf O O Hf O O O O O O O O O O Hf O O Hf Hf O O O O Sr Sr Sr Sr O O Sr Ba O O Sr O O O Ba O", "tags": "0000100111000100000111001101100111011011100001101100001110011011110010002212121222122121222221112111211221222211221221211221112222211111121111111111111111111111", "positions_angstrom": [[8.664, 9.329, 6.147], [10.185, 8.838, 6.086], [7.684, 6.596, 6.0], [7.259, 2.282, 8.426], [6.967, 4.835, 14.661], [2.057, 10.131, 6.068], [5.978, 1.662, 7.632], [2.735, 5.497, 11.208], [4.53, 7.417, 11.82], [2.786, 2.362, 8.973], [9.453, 3.037, 5.153], [3.985, 9.291, 7.543], [4.941, 5.082, 6.173], [1.422, 9.103, 10.753], [10.035, 4.465, 7.402], [1.264, 8.725, 8.131], [8.048, 9.364, 7.667], [1.68, 3.224, 8.199], [7.469, 8.053, 8.466], [3.427, 9.751, 12.393], [3.622, 7.266, 9.395], [1.734, 9.604, 12.248], [6.226, 5.941, 5.657], [8.746, 0.332, 5.536], [5.25, 4.361, 9.081], [3.971, 6.376, 10.708], [8.416, 2.32, 7.31], [9.132, 0.723, 10.327], [4.152, 3.189, 9.3], [5.539, 1.998, 6.086], [4.389, 0.881, 5.816], [0.301, 5.84, 12.344], [10.01, 10.24, 9.423], [7.817, 1.42, 9.654], [3.386, 0.126, 6.857], [2.277, 1.818, 10.394], [0.543, 4.806, 9.909], [2.026, 5.938, 6.02], [7.534, 4.969, 16.251], [4.678, 9.03, 11.664], [6.751, 3.708, 9.058], [6.88, 1.986, 5.163], [7.811, 8.13, 5.398], [4.512, 8.522, 8.844], [0.859, 4.606, 8.316], [10.093, 1.916, 10.872], [1.1, 1.972, 11.481], [1.22, 8.806, 6.51], [1.216, 4.956, 11.432], [5.205, 5.332, 10.384], [9.922, 4.499, 5.773], [8.8, 5.603, 5.378], [1.813, 5.718, 7.621], [5.887, 7.891, 8.325], [7.669, 9.012, 11.639], [1.308, 3.444, 12.117], [6.146, 9.478, 12.221], [4.932, 5.23, 7.776], [3.539, 5.602, 5.554], [9.955, 7.55, 9.707], [1.317, 0.722, 12.492], [0.9, 5.006, 5.257], [4.682, 9.518, 10.11], [0.37, 8.802, 9.5], [7.496, 8.306, 10.128], [8.415, 8.035, 12.603], [4.967, 3.49, 5.862], [1.839, 7.519, 5.767], [1.207, 8.836, 13.514], [8.409, 1.913, 5.739], [7.998, 6.759, 7.614], [3.024, 1.074, 8.1], [6.325, 5.223, 22.321], [7.436, 3.473, 22.031], [4.856, 10.495, 19.732], [10.158, 10.47, 21.833], [0.5, 3.336, 18.037], [7.767, 1.724, 23.845], [7.965, 1.981, 16.668], [4.958, 1.72, 23.797], [10.157, 3.466, 21.829], [3.66, 10.47, 23.42], [5.793, 6.85, 18.175], [2.188, 10.469, 22.028], [7.438, 10.475, 22.031], [2.106, 8.629, 18.183], [1.073, 1.72, 22.31], [6.038, 5.18, 20.137], [1.075, 8.72, 22.313], [2.516, 8.721, 23.843], [2.516, 1.723, 23.836], [8.912, 3.47, 23.418], [1.075, 5.219, 22.311], [10.012, 3.311, 19.792], [8.862, 1.606, 19.94], [8.546, 10.346, 18.18], [6.326, 8.724, 22.319], [6.974, 8.545, 16.479], [10.009, 7.148, 19.733], [8.338, 3.81, 18.874], [4.909, 10.473, 21.837], [4.506, 6.845, 19.718], [1.674, 5.284, 17.939], [8.912, 10.472, 23.42], [7.769, 5.221, 23.847], [1.958, 1.892, 18.141], [10.21, 1.721, 23.789], [4.959, 5.222, 23.796], [2.187, 6.97, 22.029], [6.322, 1.723, 22.32], [8.379, 6.736, 18.587], [3.101, 3.739, 18.077], [3.661, 6.969, 23.421], [3.658, 3.47, 23.42], [10.01, 10.414, 19.647], [10.155, 6.969, 21.829], [4.959, 8.72, 23.793], [3.479, 5.198, 20.138], [2.516, 5.22, 23.842], [1.038, 10.472, 18.18], [6.018, 1.754, 20.227], [8.915, 6.971, 23.421], [7.769, 8.727, 23.846], [0.873, 1.749, 20.157], [4.535, 3.527, 19.68], [4.85, 1.141, 14.569], [4.908, 6.971, 21.836], [10.21, 5.218, 23.786], [4.908, 3.47, 21.838], [2.188, 3.472, 22.024], [10.211, 8.716, 23.789], [0.612, 7.218, 18.054], [0.875, 8.712, 20.177], [6.089, 8.748, 20.132], [3.144, 6.724, 18.053], [7.346, 8.657, 18.418], [0.458, 5.23, 19.97], [7.437, 6.974, 22.036], [7.412, 1.743, 18.496], [7.069, 5.196, 18.191], [2.265, 1.901, 16.24], [3.041, 9.012, 16.535], [5.82, 3.433, 18.095], [8.846, 8.76, 20.009], [10.091, 7.069, 14.308], [8.703, 6.079, 11.212], [6.865, 0.205, 15.589], [4.839, 7.374, 16.052], [5.432, 5.382, 14.786], [1.071, 5.298, 16.13], [2.703, 0.095, 14.886], [9.764, 3.434, 15.652], [8.423, 10.468, 11.577], [3.585, 1.549, 19.347], [4.519, 3.197, 15.947], [6.004, 0.142, 18.11], [6.834, 3.255, 14.225], [8.162, 5.486, 13.77], [5.628, 2.026, 12.522], [3.6, 8.85, 19.532]]}, "structure_after_r2SCAN": {"cell_angstrom": [10.5, 10.5, 29.0], "elements": "Si O Si Si Si O O O O Si O O Si O O O O O Si O O Si O O Si Si O Si O Si O O O O Si O O Si O Si O O O Si Si O Si Si Si O Si O O O Si O O O O O O O O Si O O O O O Si O O Hf O Hf O O O O O O Hf O O O Hf Hf O Hf O O Hf Hf Hf O O Hf O Hf O O Hf Hf Hf O Hf O O O Hf O O Hf Hf Hf O O O O O O Hf O O Hf O O O O O O O O O O Hf O O Hf Hf O O O O Sr Sr Sr Sr O O Sr Ba O O Sr O O O Ba O", "tags": "0000100111000100000111001101100111011011100001101100001110011011110010002212121222122121222221112111211221222211221221211221112222211111121111111111111111111111", "positions_angstrom": [[8.664, 9.329, 6.147], [10.185, 8.838, 6.086], [7.684, 6.596, 6.0], [7.259, 2.282, 8.426], [7.842, 4.326, 14.482], [2.057, 10.131, 6.068], [5.978, 1.662, 7.632], [2.817, 5.402, 11.129], [4.491, 7.449, 11.802], [2.785, 2.366, 8.98], [9.453, 3.037, 5.153], [3.985, 9.291, 7.543], [4.941, 5.082, 6.173], [1.361, 9.193, 10.79], [10.035, 4.465, 7.402], [1.264, 8.725, 8.131], [8.048, 9.364, 7.667], [1.68, 3.224, 8.199], [7.469, 8.053, 8.466], [3.417, 9.812, 12.334], [3.618, 7.269, 9.384], [1.706, 9.689, 12.298], [6.226, 5.941, 5.657], [8.746, 0.332, 5.536], [5.257, 4.363, 9.083], [3.996, 6.376, 10.686], [8.416, 2.32, 7.31], [9.145, 0.724, 10.303], [4.163, 3.187, 9.272], [5.539, 1.998, 6.086], [4.389, 0.881, 5.816], [0.471, 6.061, 12.247], [10.03, 10.311, 9.347], [7.801, 1.41, 9.656], [3.386, 0.126, 6.857], [2.232, 1.867, 10.392], [0.548, 4.821, 9.898], [2.026, 5.938, 6.02], [8.757, 4.638, 15.862], [4.652, 9.065, 11.62], [6.761, 3.71, 9.041], [6.88, 1.986, 5.163], [7.811, 8.13, 5.398], [4.512, 8.522, 8.844], [0.859, 4.606, 8.316], [10.054, 1.939, 10.876], [1.064, 2.031, 11.488], [1.22, 8.806, 6.51], [1.262, 5.017, 11.416], [5.254, 5.373, 10.349], [9.922, 4.499, 5.773], [8.8, 5.603, 5.378], [1.813, 5.718, 7.621], [5.887, 7.891, 8.325], [7.642, 8.969, 11.596], [1.245, 3.509, 12.131], [6.14, 9.47, 12.125], [4.932, 5.23, 7.776], [3.539, 5.602, 5.554], [9.922, 7.635, 9.651], [1.282, 0.803, 12.513], [0.9, 5.006, 5.257], [4.657, 9.549, 10.071], [0.372, 8.866, 9.497], [7.484, 8.283, 10.106], [8.296, 7.983, 12.613], [4.967, 3.49, 5.862], [1.839, 7.519, 5.767], [1.252, 8.915, 13.585], [8.409, 1.913, 5.739], [7.998, 6.759, 7.614], [3.024, 1.074, 8.1], [7.59, 4.768, 22.054], [8.702, 3.018, 21.763], [6.153, 10.017, 19.468], [11.423, 10.015, 21.566], [1.752, 2.946, 17.893], [9.032, 1.269, 23.577], [9.278, 1.523, 16.367], [6.224, 1.265, 23.529], [11.422, 3.011, 21.561], [4.926, 10.015, 23.152], [7.128, 6.489, 17.856], [3.454, 10.014, 21.76], [8.704, 10.02, 21.764], [3.366, 8.134, 18.003], [2.338, 1.265, 22.042], [7.334, 4.743, 19.809], [2.34, 8.265, 22.045], [3.782, 8.266, 23.575], [3.781, 1.268, 23.568], [10.178, 3.015, 23.15], [2.34, 4.764, 22.044], [11.191, 2.888, 19.557], [10.101, 1.16, 19.662], [9.83, 9.909, 17.922], [7.591, 8.269, 22.052], [8.388, 8.174, 16.051], [11.262, 6.65, 19.457], [9.573, 3.374, 18.541], [6.174, 10.018, 21.569], [5.852, 6.408, 19.451], [3.104, 4.791, 17.855], [10.177, 10.017, 23.152], [9.034, 4.766, 23.579], [3.129, 1.401, 18.026], [11.476, 1.266, 23.522], [6.224, 4.766, 23.528], [3.452, 6.515, 21.761], [7.588, 1.268, 22.053], [9.674, 6.25, 18.241], [4.354, 3.141, 17.99], [4.926, 6.514, 23.153], [4.924, 3.015, 23.152], [11.241, 9.94, 19.392], [11.421, 6.514, 21.562], [6.224, 8.265, 23.525], [4.8, 4.749, 19.836], [3.781, 4.765, 23.574], [2.28, 9.962, 17.952], [7.289, 1.315, 19.93], [10.18, 6.515, 23.153], [9.034, 8.271, 23.579], [2.093, 1.293, 19.899], [5.859, 3.027, 19.414], [5.55, 0.808, 14.397], [6.173, 6.516, 21.569], [11.476, 4.763, 23.518], [6.173, 3.015, 21.57], [3.453, 3.017, 21.757], [11.476, 8.26, 23.521], [1.938, 6.658, 17.816], [2.111, 8.225, 19.907], [7.388, 8.276, 19.844], [4.511, 6.31, 17.834], [8.635, 8.216, 18.085], [1.721, 4.773, 19.808], [8.702, 6.519, 21.769], [8.697, 1.29, 18.176], [8.299, 4.749, 17.849], [3.078, 1.513, 16.073], [4.254, 8.579, 16.333], [7.044, 2.999, 17.746], [10.086, 8.268, 19.681], [9.864, 7.15, 14.298], [8.829, 6.037, 11.124], [7.757, 0.034, 15.289], [5.976, 6.978, 15.805], [6.312, 4.837, 14.802], [2.965, 4.534, 15.986], [3.422, -0.384, 14.875], [11.273, 3.01, 15.495], [8.458, 10.4, 11.53], [4.849, 0.988, 19.07], [5.196, 2.912, 15.734], [7.287, -0.352, 17.808], [7.741, 2.736, 14.118], [8.544, 5.191, 13.306], [6.225, 1.873, 12.448], [4.879, 8.404, 19.314]]}, "run_times": ["melt and quench of 2 cells with the learned potential PET-MAD, 64 runs (160 atoms): 2,636 to 7,212 s each on 4 vCPUs (AMD EPYC, Intel Xeon).", "r²SCAN relaxation, 127 runs (160 atoms): 93 to 1,221 s each on 16 vCPUs (AMD EPYC, Intel Xeon).", "HSE06 single point, 4 runs (160 atoms): 686 to 1,504 s each on 16 vCPUs (AMD EPYC, Intel Xeon)."]}